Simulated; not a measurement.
{"formula": "TlCoCl4", "space_group": "P-1", "property": "orbital make-up of the electronic states", "method": {"name": "r²SCAN+U+rVV10 (U = 2.3 eV on Co), with Löwdin's projections of the states", "program": "our DFT code", "known_error": "In our tests on eleven compounds of Cr to Ni, VASP's U, which acts on other orbitals than our DFT code's, gave the d states 1 to 9 points more of the valence edge, in one made the lowest empty state another band's, and moved the d states' centre up by up to 0.4 eV and the anion's p down by up to 0.6 in the five where those were compared, while another choice of orbitals often changes a share by 10 to 60% of itself."}, "notes": ["Our DFT code projects the states on free atoms' orbitals, made orthogonal by Löwdin's method, and our own script averages over energy, so counts and shares are approximate.", "A shell's centre is the mean energy of the middle 80% of its filled states, over all its element's atoms, and its marks are the means around their 10% and 90% points. Its count includes its share of the bonds, so a formally empty shell has one too.", "Energies are from the valence-band top, and states are counted down to −12 eV, or −17 for Tl 6s, Tl 6p and Cl 3p. A shell may have gaps between its marks, so its centre is a mean and needn't be a level. Weight in a distant band can pull a mark far out, and the centre too.", "The U lowers the filled states of the shell that it acts on and raises the empty ones, so these figures depend on its size.", "The shares of the highest filled and the lowest empty state are means over any states that are degenerate with them. Those within 0.3 eV can differ, since a flatter band nearby can outweigh that state.", "The rest of the states lies in shells that aren't named, such as most elements' outer s, or in no orbital, as between the atoms. Most metals' empty p shells aren't projected on, so their neighbours' counts and shares take in part of that weight.", "These states are calculated without spin–orbit coupling, which would split Tl 6p.", "The remaining notes are on the crystal's structure and ground state.", "In our tests on five chlorides and bromides, the gap in r²SCAN with a U was up to 1.5 eV too narrow.", "r²SCAN+U+rVV10 can choose the wrong magnetic order, or give one to a crystal that really has none.", "With a U, an order of the d orbitals can distort a crystal far more than it really does."], "caution": "The crystal's structure or ground state is in some doubt; see the notes after the results.", "values": {"filled_shells": {"Tl 6s": {"electrons_per_atom": 1.9, "centre_eV": -2.72, "lower_mark_eV": -4.5, "upper_mark_eV": -0.2}, "Tl 6p": {"electrons_per_atom": 0.8, "centre_eV": null, "lower_mark_eV": null, "upper_mark_eV": -1.2}, "Co 3d": {"electrons_per_atom": 7.0, "centre_eV": -4.54, "lower_mark_eV": -6.1, "upper_mark_eV": -1.2}, "Cl 3p": {"electrons_per_atom": 5.4, "centre_eV": -1.95, "lower_mark_eV": -3.9, "upper_mark_eV": -0.6}}, "shares_within_0.3_eV_of_the_valence_band_top_percent": {"Cl 3p": 63, "Tl 6s": 24, "Co 3d": 12, "the rest": 1}, "shares_within_0.3_eV_of_the_conduction_band_bottom_percent": {"Co 3d": 71, "Cl 3p": 24, "Tl 6s": 2, "Tl 6p": 1, "the rest": 1}, "shares_of_the_highest_filled_state_percent": {"Cl 3p": 63, "Tl 6s": 22, "Co 3d": 13, "the rest": 1}, "shares_of_the_lowest_empty_state_percent": {"Co 3d": 75, "Cl 3p": 21, "Tl 6p": 2, "Tl 6s": 1, "the rest": 1}}, "structure": {"cell": {"a": 6.583, "b": 7.002, "c": 7.815, "alpha": 92.43, "beta": 108.18, "gamma": 101.63}, "sites": [["Tl", "2i", 0.0313, 0.2528, 0.2513], ["Co", "2i", 0.4123, 0.2452, 0.7629], ["Cl", "2i", 0.2308, 0.6716, 0.1547], ["Cl", "2i", 0.2761, 0.9917, 0.5577], ["Cl", "2i", 0.2928, 0.1519, 0.9837], ["Cl", "2i", 0.2962, 0.4971, 0.6447]], "relaxed_in": "r²SCAN+U+rVV10 (U = 2.3 eV on Co)", "starting_structure": "a calculated one from the Alexandria database"}, "ground_state": {"method": "r²SCAN+U+rVV10", "program": "our DFT code", "energy_above_hull_meV_per_atom": 160, "magnetic_order": "antiferromagnetic"}, "notes_on_the_results": {"notes": ["Part of Tl 6p lies far down, among the s bands, which pull its lower mark down to −14.6 eV, and can pull its centre too, which comes out at −5.34 eV, so neither is given as a value.", "The remaining notes are on the crystal's structure and ground state.", "The crystal's relaxation began in space group C2/c with 12 atoms in the primitive cell, and didn't keep that symmetry.", "The electrons with a U may settle in several states, and this is the lowest that a search found in this cell."]}, "run_times": {"this_property": ["Our DFT code, r²SCAN+U+rVV10 single point with density of states (24 atoms, 45 k-points, 324-point k-mesh for the density of states, spin-polarised): 6.3 min on 16 vCPUs (Intel Xeon)."]}}